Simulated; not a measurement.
{"material": "amorphous SiO₂/largely crystalline HfO₂ with an oxide layer of 75% Mo and 25% Dy", "family": "dipole layers between amorphous silica and largely crystalline hafnia", "design": {"dopant": "Mo", "codopant": "Dy", "share": 25}, "added_cations_1e14_per_cm2": {"Dy": 1.81, "Mo": 5.44}, "method": "Learned potentials made this structure. NEP89 quenched the two films, and PET-MAD relaxed them, and then, with every mass set to 25 u, melted the middle of the stack at 5000 K, held it at 3200 K for 4.5 ps, cooled it to 1400 K in 9 ps and then to 100 K, and relaxed it. r²SCAN in our DFT code at 500 eV (PAW, Γ point, dipole correction) then relaxed it for up to 12 steps, towards 0.12 eV/Å. Atoms tagged 0 stayed where the potentials put them, and those tagged 2 moved as one body. The undoped stacks' and crystalline oxides' values were calculated beforehand in our DFT code, with the same PAW files. A threshold shift is the vacuum step of a blank, which is the same stack with a layer of HfO₂, less this stack's. The learned potential is poor for open 4f shells, so it melted Y in place of Dy, and only the DFT relaxation tells the two apart. There Dy is trivalent, with its 4f electrons held in the core, so their levels are left out of the gap.", "check_against_measurements": "This method missed its check: for six elements, differences between mean shifts were 0.32 V off, where 0.25 was allowed and predicting no change gives 0.44. That supports a large change's direction, and not its size. The other quantities are unchecked. Measured with Dy alone, in other stacks: about −0.25 V from a 1 nm cap, of which an unknown share reached the interface (Van Elshocht et al., Journal of Vacuum Science and Technology B 27, 209, 2009). No measured shift was compared for Mo.", "limits": "There is no silicon channel, gate metal or fixed charge, and the layer was put at the interface by hand. The potentials have no explicit long-range electrostatics. PET-MAD's energies favour large dipoles more than r²SCAN's do, so it probably exaggerates differences between layers. The slab's free faces can set its gap. The melt's height is fixed by an assumed volume for each oxide, which the added thickness mostly repeats.", "note": "This is one small glass. Its step scatters from glass to glass by 0.6 to 1.2 V, depending on the layer, so only the mean of many is a prediction. A state's shares are as our DFT code divides it among the atoms, and another division would give other shares.", "caution": "Some of these results are doubtful; see the notes after them.", "zero_of_the_shifts": "The blank only adds HfO₂ to HfO₂, which should shift nothing, yet its vacuum step lies 0.26 ± 0.05 V from that of the stack with no layer, for an unknown cause. So the zero of these shifts is unsure by about that much, and those from the blank were mostly more negative than the measured ones. This layer's mean shift is negative from the blank and positive from the stack with no layer, so the calculation doesn't show which way it moves a threshold.", "threshold_shift_of_all_cells_V": {"mean": -0.153, "standard_error": 0.077, "cells": 123, "mean_from_the_stack_with_no_layer": 0.105}, "r2SCAN": {"vacuum_step_hafnia_less_silica_eV": -1.146, "slab_gap_eV": 2.125, "highest_filled_state_shares": {"Si": 0.04, "O": 0.95, "Hf": 0.0, "Mo": 0.0, "Dy": 0.01}, "lowest_empty_state_shares": {"Si": 0.0, "O": 0.37, "Hf": 0.06, "Mo": 0.57, "Dy": 0.0}, "threshold_shift_V": -0.121, "largest_force_left_eV_per_angstrom": 0.256, "dopants": {"Dy": {"effective_coordination_number": 5.02, "oxygen_bond_angstrom": 2.212, "share_of_its_oxygens_on_Si": 0.5, "share_of_its_oxygens_on_Hf": 0.0}, "Mo": {"effective_coordination_number": 4.01, "oxygen_bond_angstrom": 1.779, "share_of_its_oxygens_on_Si": 0.12, "share_of_its_oxygens_on_Hf": 0.56}}, "Si_O_Si_bridges": 44, "oxygens_on_one_Si": 8, "O_O_bonds": 0}, "structure_from_the_learned_potentials": {"cell_angstrom": [10.5, 10.5, 31.0], "elements": "Si O Si O O O O O O Si O O Si O O O Si O O O Si O O O Si O O O O O Si O Si Si Si Si Si Si O O O O O Si Si O O O Si O O Si O Si Si O O Si O Si O O O O Si O O O O O Si O O O O Hf O O O O Hf O O Hf O Hf Hf O O O O O Hf O Hf O Hf O Hf Hf Hf O Hf O Hf O Hf O Hf O O Hf O O Hf O Hf O O O O O O Hf Hf Hf Hf O O O O Hf O O O O O O O O O Hf O O O O Mo O O Mo O O O O O O O O O O O Mo O Dy O Dy Mo Mo Mo O O O O", "tags": "11010110011110111000000011111010111100011100100100101001100110111001000112222112122212121111211211121212221122211211221112111221122222221111221211111111111111111111111111111", "positions_angstrom": [[8.251, 0.037, 14.998], [6.9, 0.114, 14.151], [9.562, 9.841, 6.721], [0.2, 7.063, 11.874], [8.583, 8.67, 6.113], [9.923, 4.121, 11.571], [0.784, 1.684, 12.074], [3.155, 3.699, 8.276], [9.185, 4.072, 6.016], [3.28, 5.053, 11.73], [2.462, 0.025, 10.567], [0.138, 9.704, 11.444], [7.989, 7.34, 9.734], [2.905, 9.26, 8.009], [4.36, 8.711, 10.147], [5.658, 3.163, 10.204], [2.872, 9.175, 9.66], [1.441, 1.63, 7.712], [7.373, 2.01, 6.196], [2.531, 6.176, 7.726], [7.741, 3.559, 6.647], [5.068, 5.57, 8.006], [2.299, 7.861, 5.786], [6.284, 1.317, 8.467], [1.373, 0.173, 11.806], [1.166, 2.898, 9.925], [9.438, 8.049, 9.813], [4.576, 4.262, 12.298], [6.025, 10.171, 11.634], [8.574, 0.166, 7.738], [5.553, 8.616, 11.296], [7.752, 3.458, 8.303], [3.229, 10.077, 14.269], [6.909, 2.564, 9.353], [5.904, 3.491, 11.802], [5.878, 0.561, 12.971], [7.122, 0.737, 7.211], [2.515, 6.272, 6.108], [0.587, 4.054, 7.732], [2.958, 6.199, 12.787], [6.113, 2.123, 12.623], [3.452, 5.461, 10.172], [2.121, 0.061, 5.808], [1.067, 1.28, 6.143], [8.414, 4.341, 10.921], [4.037, 5.784, 5.632], [10.129, 0.573, 5.808], [1.66, 8.137, 9.982], [3.575, 5.255, 8.56], [0.416, 9.106, 7.233], [7.173, 4.505, 11.977], [7.108, 8.424, 6.812], [9.201, 6.274, 14.083], [5.492, 5.781, 6.446], [1.964, 9.177, 6.683], [6.88, 7.798, 10.805], [5.084, 7.912, 12.625], [1.657, 3.068, 8.448], [7.347, 8.009, 8.372], [0.757, 3.152, 11.427], [8.301, 5.69, 9.969], [6.373, 9.893, 6.653], [5.147, 9.668, 18.012], [1.925, 4.128, 12.011], [0.232, 8.201, 10.785], [0.985, 2.749, 5.434], [1.237, 5.369, 5.56], [8.129, 2.747, 10.464], [6.233, 7.219, 6.18], [6.572, 4.59, 6.119], [0.334, 4.105, 6.131], [0.47, 6.895, 21.978], [4.062, 9.797, 20.821], [2.285, 8.234, 23.746], [0.522, 3.301, 25.561], [4.034, 7.12, 24.032], [5.78, 5.714, 23.547], [0.5, 1.75, 21.848], [8.14, 1.194, 19.18], [7.538, 0.494, 25.498], [5.806, 0.326, 21.449], [4.03, 3.305, 25.559], [0.528, 0.492, 25.504], [4.028, 1.87, 24.034], [1.992, 10.214, 13.239], [0.534, 7.118, 24.039], [9.329, 5.837, 21.249], [7.526, 3.304, 25.557], [2.46, 9.602, 18.304], [2.891, 4.322, 20.606], [6.981, 9.352, 20.783], [8.838, 9.041, 14.964], [9.276, 4.453, 25.134], [8.061, 0.511, 16.571], [5.812, 6.007, 21.388], [2.272, 0.457, 23.549], [9.14, 2.139, 21.026], [2.496, 1.886, 19.869], [4.365, 2.927, 20.187], [2.276, 4.452, 25.134], [1.48, 3.585, 19.202], [5.778, 2.985, 23.739], [0.718, 8.686, 19.543], [4.026, 5.744, 25.5], [0.524, 1.867, 24.032], [4.04, 8.553, 25.561], [6.48, 0.562, 18.006], [1.288, 9.536, 21.162], [5.779, 4.454, 25.128], [7.534, 8.553, 25.559], [5.784, 8.237, 23.737], [4.093, 8.535, 19.23], [5.669, 7.341, 19.781], [9.277, 5.713, 23.553], [2.254, 0.652, 21.44], [1.914, 6.361, 15.297], [9.287, 9.706, 25.13], [9.287, 8.235, 23.745], [3.584, 7.125, 17.47], [9.423, 8.076, 20.197], [1.416, 2.006, 17.502], [0.539, 8.55, 25.566], [7.953, 6.183, 19.59], [9.608, 1.342, 17.876], [2.161, 6.048, 21.336], [7.529, 1.869, 24.028], [5.787, 9.702, 25.129], [9.455, 2.999, 16.641], [10.19, 2.682, 19.316], [5.781, 0.461, 23.547], [7.525, 5.746, 25.506], [7.534, 7.12, 24.033], [4.03, 0.494, 25.502], [2.275, 2.981, 23.749], [9.282, 0.46, 23.542], [2.27, 5.709, 23.551], [0.16, 10.429, 18.754], [4.027, 6.753, 21.902], [1.62, 4.911, 17.659], [0.181, 3.776, 14.19], [0.528, 5.742, 25.511], [2.285, 9.703, 25.134], [5.721, 4.227, 20.708], [9.276, 2.988, 23.74], [0.721, 7.651, 17.61], [4.149, 1.718, 21.903], [7.631, 7.985, 19.686], [7.626, 8.843, 18.196], [3.309, 2.944, 15.462], [1.973, 6.55, 17.048], [2.362, 7.386, 19.814], [5.766, 2.034, 16.802], [7.564, 6.868, 21.919], [7.404, 1.554, 21.884], [0.538, 5.111, 20.234], [2.911, 0.404, 15.719], [7.824, 3.686, 14.502], [4.42, 0.434, 13.626], [5.065, 4.921, 15.882], [8.744, 3.985, 21.298], [6.584, 7.118, 15.056], [8.318, 7.244, 15.243], [8.769, 6.661, 16.765], [4.46, 6.869, 14.315], [3.854, 3.529, 18.234], [0.79, 5.798, 13.362], [4.534, 3.391, 16.523], [1.776, 0.312, 17.104], [9.294, 2.956, 14.87], [5.584, 1.379, 19.667], [3.469, 8.635, 14.844], [0.322, 10.434, 16.271], [9.275, 1.161, 14.362]]}, "structure_after_r2SCAN": {"cell_angstrom": [10.5, 10.5, 31.0], "elements": "Si O Si O O O O O O Si O O Si O O O Si O O O Si O O O Si O O O O O Si O Si Si Si Si Si Si O O O O O Si Si O O O Si O O Si O Si Si O O Si O Si O O O O Si O O O O O Si O O O O Hf O O O O Hf O O Hf O Hf Hf O O O O O Hf O Hf O Hf O Hf Hf Hf O Hf O Hf O Hf O Hf O O Hf O O Hf O Hf O O O O O O Hf Hf Hf Hf O O O O Hf O O O O O O O O O Hf O O O O Mo O O Mo O O O O O O O O O O O Mo O Dy O Dy Mo Mo Mo O O O O", "tags": "11010110011110111000000011111010111100011100100100101001100110111001000112222112122212121111211211121212221122211211221112111221122222221111221211111111111111111111111111111", "positions_angstrom": [[7.809, 0.405, 15.169], [6.425, 0.228, 14.379], [9.562, 9.841, 6.721], [0.123, 7.175, 11.963], [8.583, 8.67, 6.113], [9.879, 4.172, 11.473], [0.741, 1.753, 12.073], [3.155, 3.699, 8.276], [9.185, 4.072, 6.016], [3.22, 5.127, 11.749], [2.412, 0.068, 10.563], [0.048, 9.786, 11.345], [7.961, 7.387, 9.75], [2.905, 9.26, 8.009], [4.341, 8.781, 10.146], [5.626, 3.183, 10.186], [2.843, 9.213, 9.671], [1.441, 1.63, 7.712], [7.373, 2.01, 6.196], [2.531, 6.176, 7.726], [7.741, 3.559, 6.647], [5.068, 5.57, 8.006], [2.299, 7.861, 5.786], [6.284, 1.317, 8.467], [1.284, 0.228, 11.772], [1.211, 2.937, 9.942], [9.446, 8.014, 9.793], [4.514, 4.306, 12.272], [5.828, 10.231, 11.796], [8.574, 0.166, 7.738], [5.51, 8.68, 11.316], [7.752, 3.458, 8.303], [3.012, 10.3, 14.293], [6.883, 2.574, 9.349], [5.843, 3.54, 11.787], [5.597, 0.703, 13.061], [7.122, 0.737, 7.211], [2.515, 6.272, 6.108], [0.587, 4.054, 7.732], [2.917, 6.259, 12.84], [6.043, 2.203, 12.655], [3.406, 5.494, 10.173], [2.121, 0.061, 5.808], [1.067, 1.28, 6.143], [8.359, 4.362, 10.883], [4.037, 5.784, 5.632], [10.129, 0.573, 5.808], [1.647, 8.163, 10.033], [3.575, 5.255, 8.56], [0.416, 9.106, 7.233], [7.137, 4.518, 11.959], [7.108, 8.424, 6.812], [9.509, 6.688, 14.7], [5.492, 5.781, 6.446], [1.964, 9.177, 6.683], [6.904, 7.991, 10.807], [5.049, 7.831, 12.552], [1.657, 3.068, 8.448], [7.347, 8.009, 8.372], [0.723, 3.226, 11.419], [8.195, 5.732, 9.97], [6.373, 9.893, 6.653], [4.655, 10.205, 18.176], [1.844, 4.23, 12.049], [0.195, 8.246, 10.797], [0.985, 2.749, 5.434], [1.237, 5.369, 5.56], [8.086, 2.75, 10.464], [6.233, 7.219, 6.18], [6.572, 4.59, 6.119], [0.334, 4.105, 6.131], [0.017, 7.416, 22.112], [3.578, 10.328, 20.983], [1.832, 8.752, 23.889], [0.069, 3.818, 25.704], [3.581, 7.638, 24.176], [5.326, 6.232, 23.69], [0.054, 2.275, 22.006], [7.756, 1.658, 19.319], [7.085, 1.012, 25.641], [5.358, 0.857, 21.611], [3.577, 3.822, 25.702], [0.075, 1.01, 25.647], [3.574, 2.387, 24.178], [1.808, 10.183, 13.217], [0.081, 7.635, 24.182], [8.872, 6.351, 21.393], [7.072, 3.821, 25.7], [1.987, 10.076, 18.369], [2.463, 4.87, 20.702], [6.588, 9.884, 20.968], [8.516, 9.453, 15.231], [8.823, 4.971, 25.277], [7.612, 0.973, 16.703], [5.4, 6.53, 21.508], [1.819, 0.975, 23.692], [8.707, 2.63, 21.147], [2.05, 2.433, 20.064], [3.933, 3.435, 20.345], [1.822, 4.97, 25.277], [1.056, 4.12, 19.344], [5.324, 3.503, 23.882], [0.265, 9.11, 19.472], [3.573, 6.262, 25.644], [0.07, 2.385, 24.175], [3.587, 9.07, 25.704], [6.076, 0.997, 18.193], [0.689, 10.182, 21.004], [5.326, 4.972, 25.271], [7.08, 9.071, 25.702], [5.331, 8.755, 23.881], [3.587, 9.085, 19.374], [5.173, 7.939, 19.961], [8.824, 6.231, 23.696], [1.786, 1.154, 21.562], [1.96, 6.672, 15.328], [8.834, 10.223, 25.273], [8.834, 8.753, 23.889], [3.256, 7.546, 17.701], [8.991, 8.372, 20.149], [1.194, 2.383, 17.648], [0.085, 9.068, 25.71], [7.25, 6.625, 19.892], [9.18, 1.847, 17.947], [1.722, 6.566, 21.483], [7.076, 2.387, 24.171], [5.333, 10.22, 25.272], [9.164, 3.436, 16.655], [9.829, 3.089, 19.429], [5.328, 0.978, 23.69], [7.072, 6.264, 25.649], [7.08, 7.638, 24.176], [3.577, 1.012, 25.646], [1.822, 3.499, 23.892], [8.829, 0.978, 23.686], [1.817, 6.227, 23.694], [-0.344, 10.734, 18.477], [3.584, 7.264, 22.036], [1.237, 5.379, 17.748], [-0.13, 3.977, 14.11], [0.075, 6.26, 25.654], [1.832, 10.221, 25.278], [5.254, 4.716, 20.953], [8.823, 3.505, 23.884], [0.476, 8.128, 17.426], [3.711, 2.239, 22.052], [7.131, 8.49, 19.883], [7.065, 9.37, 18.394], [2.945, 3.315, 15.627], [1.739, 6.956, 17.06], [1.876, 7.899, 19.946], [5.398, 2.475, 16.956], [7.132, 7.447, 22.093], [6.964, 2.061, 22.021], [0.087, 5.607, 20.372], [2.467, 0.574, 15.689], [7.585, 4.311, 14.58], [4.07, 0.789, 13.574], [4.76, 5.302, 16.018], [8.329, 4.478, 21.39], [6.625, 7.252, 14.939], [8.232, 7.607, 15.503], [8.294, 7.211, 17.149], [4.401, 7.066, 14.358], [3.487, 4.013, 18.376], [0.771, 5.956, 13.48], [4.168, 3.801, 16.683], [1.287, 0.741, 17.06], [8.931, 3.35, 14.883], [5.17, 1.885, 19.826], [3.564, 8.934, 14.838], [-0.182, 11.256, 16.131], [8.608, 1.592, 14.354]]}, "notes_on_the_results": {"known_limit": "Where our DFT code holds a lanthanide's 4f shell in the core, it uses pslibrary's PAW files with an added f projector. That projector was set by agreement with VASP, so a repeat in VASP isn't wholly independent. "}, "run_times": ["melt and quench of 2 cells with the learned potential PET-MAD, 64 runs (173 atoms): 3,286 to 8,444 s each on 4 vCPUs (AMD EPYC, Intel Xeon).", "r²SCAN relaxation in our DFT code, 126 runs (173 atoms): 131 to 970 s each on 16 vCPUs (AMD EPYC, Intel Xeon).", "HSE06 single point in our DFT code, 4 runs (173 atoms): 811 to 1,374 s each on 16 vCPUs (AMD EPYC, Intel Xeon)."]}